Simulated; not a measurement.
{"formula": "Rb2TiCl4", "space_group": "I4/mmm", "property": "relaxed structure and formation energy", "method": {"name": "r²SCAN+U+rVV10 (U = 1.4 eV on Ti)", "program": "dft", "known_error": "On oxides and halides with a U in our tests, it missed measured formation enthalpies by 0.03 eV per atom and volumes by 2% on average. Its competing phases and elements may have used any of our builds. Put on one zero, their energies agreed within 0.13 meV per atom in nine of ten, but about one magnetic run in fifty ended in another state."}, "notes": ["A learned potential took the relaxation's first steps, and DFT finished it. No distortion of lower symmetry was looked for, except any that an order of spins or orbitals brings, so the crystal may be unstable against one.", "The hull is built from a list of measured and predicted phases of these elements, in the same method. Most of those were relaxed by a learned potential and then loosely by DFT, which in a few left the potential's cell as it was.", "The energies of the metals with a U, and of O₂, F₂ and Cl₂, each have a shift that is fitted to measured formation enthalpies.", "A label such as Cl1 counts that element's sites, in the structure's order.", "The formation energy is relative to bcc Rb, Ti's fitted energy and Cl₂'s fitted energy.", "Our list of phases has no other structure of this formula, so none was compared.", "Its gap is called direct or indirect in the zone of the magnetic cell, which is twice as large as the crystal's primitive cell and folds its bands.", "In our tests on five chlorides and bromides, the gap in r²SCAN with a U was up to 1.5 eV too narrow.", "r²SCAN+U+rVV10 can choose the wrong magnetic order, or give one to a crystal that really has none."], "caution": "Some of these results are doubtful; see the notes after them.", "values": {"formation_energy_eV_per_atom": -2.114, "energy_above_hull_meV_per_atom": 4, "band_gap_eV": 2.02, "gap_is_direct": false, "least_direct_gap_eV": 2.14, "density_g_per_cm3": 2.93, "volume_Å3_per_atom": 29.22, "magnetic_order": "antiferromagnetic", "kind_of_order_is_decided_in_this_method": true, "net_moment_μB_per_formula_unit": 0.0, "dimensions_of_bonding": 3, "is_polar": false, "nearest_neighbours_Å": {"Ti–Cl": 2.52, "Rb–Cl": 3.22}, "neighbours": {"Rb": "9 Cl (1 at 3.22, 4 at 3.39 and 4 at 3.57 Å)", "Ti": "6 Cl (4 at 2.52 and 2 at 2.56 Å) [TiCl₆ octahedron]", "Cl1": "2 Ti at 2.52 Å (180° apart) and 4 Rb at 3.39 Å", "Cl2": "1 Ti at 2.56 Å and 5 Rb (1 at 3.22 and 4 at 3.57 Å)"}, "lowest_mixture_of_other_formulas": [{"formula": "RbTiCl3", "space_group": "C2/c", "share_of_atoms": 0.714, "formation_energy_eV_per_atom": -2.076, "structure_is_from": "our own calculations"}, {"formula": "RbCl", "space_group": "Pm-3m", "share_of_atoms": 0.286, "formation_energy_eV_per_atom": -2.226, "structure_is_from": "the Materials Project"}], "energy_above_that_mixture_meV_per_atom": 4}, "measured": ["Measured on Rb2TiCl4 (phase not stated): formation enthalpy -353.5 kcal/mol.", "Measured on Rb2TiCl4 (phase not stated): formation enthalpy -353.5 kcal/mol, or -2.19 eV/atom."], "structure": {"cell": {"a": 5.039, "c": 16.108}, "sites": [["Rb", "4e", 0, 0, 0.359], ["Ti", "2a", 0, 0, 0], ["Cl", "4c", 0, 0.5, 0], ["Cl", "4e", 0, 0, 0.1588]], "relaxed_in": "r²SCAN+U+rVV10 (U = 1.4 eV on Ti)", "before_relaxation": {"source": "a calculated one from the Alexandria database", "space_group": "I4/mmm", "cell": {"a": 5.024, "c": 16.544}, "sites": [["Rb", "4e", 0, 0, 0.3567], ["Ti", "2a", 0, 0, 0], ["Cl", "4c", 0, 0.5, 0], ["Cl", "4e", 0, 0, 0.1556]]}}, "notes_on_the_results": {"notes": ["Through its 6 Cl, Ti shares corners with 4 Ti (Ti–Cl–Ti 180°). That count leaves out Rb.", "The RbCl in the mixture lies 5 meV per atom below its usual form, which is in space group Fm-3m (COD 9009736).", "Occupations of the d shells' natural orbitals, out of 1 for each spin, with U = 1.4 eV on Ti: Ti, majority 0.98 × 2, 0.14, 0.13, 0.06 and minority 0.13, 0.12, 0.05 × 2, 0.04.", "The electrons with a U may settle in several states, and this is the lowest that a search found in this cell. The orbitals with a U have less symmetry than the starting structure, and the atoms were free to follow."]}, "run_times": {"relaxation_and_ground_state": ["The learned potential PET-MAD, first guess at the structure, which DFT may not use (7 atoms): 12 s on 4 vCPUs (Intel Xeon).", "r²SCAN+U+rVV10 single point (7 atoms, 75 k-points, spin-polarised): 44 s on 4 vCPUs (Intel Xeon).", "r²SCAN+U+rVV10 search for the lowest filling of the orbitals, 3 runs (spin-polarised, light settings): from 89 s (14 atoms, 6 k-points) to 4.4 min (7 atoms, 3×3×3 k-mesh) on 4 vCPUs (Intel Xeon), summing to 10 min.", "r²SCAN+U+rVV10 single point, 16 runs: from 9 s (7 atoms, 32 k-points, light settings) to 38 s (14 atoms, 21 k-points, spin-polarised, light settings) on 4 vCPUs (Intel Xeon), summing to 5.8 min.", "r²SCAN+U+rVV10 single point, 3 runs (spin-polarised, light settings): from 4 s to 9 s (both of those: 14 atoms, 24 k-points) on 16 vCPUs, summing to 20 s.", "r²SCAN+U+rVV10 relaxation (7 atoms, 75 k-points, spin-polarised, 6 steps): 74 s on 4 vCPUs (Intel Xeon).", "r²SCAN+U+rVV10 relaxation, 4 runs (spin-polarised): from 8 s (7 atoms, 48 k-points, 4 steps) to 36 s (14 atoms, 120 k-points, 4 steps) on 16 vCPUs (Intel Xeon), summing to 74 s.", "r²SCAN+U+rVV10 single point with band energies, 2 runs (14 atoms, 120 k-points, spin-polarised): 17 s (bands at 20 k-points) and 32 s (bands at 85 k-points) on 16 vCPUs (Intel Xeon).", "Together these used 1.8 vCPU-hours."]}}